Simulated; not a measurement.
{"formula": "Ba10Y5Cu15O32", "space_group": "P-1", "property": "relaxed structure and formation energy", "method": {"name": "r²SCAN+U (U = 3 eV on Cu)", "program": "dft", "known_error": "On oxides, oxysalts and halides of mono- and divalent Cu in our tests, each left out of the fit of its elements' energies, it missed measured formation enthalpies by 0.02 eV per atom on average. Its competing phases and elements may have used any of our builds. Put on one zero, their energies agreed within 0.13 meV per atom in nine of ten, but about one magnetic run in fifty ended in another state."}, "notes": ["A learned potential took the relaxation's first steps, and DFT finished it. No distortion of lower symmetry was looked for, except any that an order of spins or orbitals brings, so the crystal may be unstable against one.", "The hull is built from a list of measured and predicted phases of these elements, in the same method. Most of those were relaxed by a learned potential and then loosely by DFT, which in a few left the potential's cell as it was.", "The energies of the metals with a U, and of O₂, F₂ and Cl₂, each have a shift that is fitted to measured formation enthalpies.", "A label such as Ba1 counts that element's sites, in the structure's order.", "The formation energy is relative to bcc Ba, hcp Y (ferromagnetic in r²SCAN, unlike the real metal; the moments lower that metal by about 40 meV per Y atom), Cu's fitted energy and O₂'s fitted energy.", "Our list of phases has no other structure of this formula, so none was compared.", "The relaxed crystal is itself among the listed phases, one from the Materials Project.", "In our tests on ten oxides and oxychlorides of divalent Cu, the gap in r²SCAN with a U missed measured ones by 0.4 eV on average, and was from 1.0 too narrow to 0.4 too wide.", "r²SCAN+U can choose the wrong magnetic order, or give one to a crystal that really has none."], "caution": "Some of these results are doubtful; see the notes after them.", "values": {"formation_energy_eV_per_atom": -2.15, "energy_above_hull_meV_per_atom": 10, "band_gap_eV": 0.88, "density_g_per_cm3": 6.17, "volume_Å3_per_atom": 14.25, "magnetic_order": "antiferromagnetic", "kind_of_order_is_decided_in_this_method": true, "net_moment_μB_per_formula_unit": 0.0, "dimensions_of_bonding": 3, "is_polar": false, "nearest_neighbours_Å": {"Cu–O": 1.81, "Y–O": 2.37, "Ba–O": 2.68}, "neighbours": {"Ba1, Ba2, Ba3 and Ba4": "9 O at 2.68 to 3.01 Å", "Ba5": "8 O at 2.68 to 2.90 Å", "Y1, Y2 and Y3": "8 O at 2.37 to 2.43 Å [YO₈ cube]", "Cu1": "2 O at 1.81 Å (180° apart)", "Cu2, Cu3, Cu5, Cu6 and Cu8": "5 O (4 at 1.92 to 1.97 and 1 at 2.46 to 2.49 Å) [CuO₅ square pyramid]", "Cu4 and Cu7": "3 O at 1.82 to 1.88 Å [CuO₃, flat, with angles of 98, 163 and 164°]", "O1, O3, O5, O6, O8, O10, O11, O12, O14 and O16": "2 Cu at 1.92 to 1.97 Å (166 to 171° apart), 2 Y at 2.37 to 2.43 Å and 2 Ba at 2.86 to 3.01 Å", "O2, O7, O9, O13 and O15": "2 Cu (1 at 1.81 to 1.82 and 1 at 2.46 to 2.49 Å) and 4 Ba at 2.68 to 2.89 Å", "O4": "2 Cu at 1.87 and 1.88 Å (179° apart) and 4 Ba (2 at 2.92, 1 at 2.93 and 1 at 2.94 Å)"}, "shortest_distances_of_other_pairs_Å": {"Y–Cu": 3.17, "Cu–Cu": 3.25, "Ba–Cu": 3.35, "Ba–Y": 3.59, "Ba–Ba": 3.71, "Y–Y": 3.83}, "lowest_mixture_of_other_formulas": [{"formula": "BaCuO2", "space_group": "Cmcm", "share_of_atoms": 0.387, "formation_energy_eV_per_atom": -1.914, "structure_is_from": "the Materials Project"}, {"formula": "BaY2CuO5", "space_group": "Pnma", "share_of_atoms": 0.29, "formation_energy_eV_per_atom": -3.066, "structure_is_from": "the Materials Project"}, {"formula": "Ba2YCu3O6", "space_group": "P4/mmm", "share_of_atoms": 0.194, "formation_energy_eV_per_atom": -2.193, "structure_is_from": "the Materials Project"}, {"formula": "CuO", "space_group": "C2/c", "share_of_atoms": 0.129, "formation_energy_eV_per_atom": -0.813, "structure_is_from": "the Materials Project"}], "energy_above_that_mixture_meV_per_atom": 10}, "structure": {"cell": {"a": 5.47, "b": 13.024, "c": 13.902, "alpha": 114.32, "beta": 100.46, "gamma": 90.38}, "sites": [["Ba", "2i", 0.0487, 0.309, 0.1247], ["Ba", "2i", 0.1253, 0.6915, 0.2776], ["Ba", "2i", 0.2564, 0.3075, 0.5265], ["Ba", "2i", 0.3328, 0.6914, 0.68], ["Ba", "2i", 0.4605, 0.3011, 0.9204], ["Y", "1a", 0, 0, 0], ["Y", "2i", 0.2001, 1.0001, 0.3998], ["Y", "2i", 0.4002, 0.9976, 0.7988], ["Cu", "1c", 0, 0.5, 0], ["Cu", "2i", 0.0722, 0.8628, 0.145], ["Cu", "2i", 0.129, 0.1398, 0.2564], ["Cu", "2i", 0.1868, 0.5003, 0.3951], ["Cu", "2i", 0.2735, 0.8608, 0.5446], ["Cu", "2i", 0.3306, 0.1371, 0.6552], ["Cu", "2i", 0.3941, 0.4999, 0.7958], ["Cu", "2i", 0.4754, 0.8625, 0.9454], ["O", "2i", 0.0258, 0.1226, 0.549], ["O", "2i", 0.0301, 0.6528, 0.0611], ["O", "2i", 0.0766, 0.8787, 0.6517], ["O", "2i", 0.1019, 0.5001, 0.7013], ["O", "2i", 0.1249, 0.1199, 0.7476], ["O", "2i", 0.1756, 0.875, 0.8503], ["O", "2i", 0.1977, 0.3481, 0.3483], ["O", "2i", 0.2228, 0.1177, 0.9466], ["O", "2i", 0.2577, 0.6527, 0.4696], ["O", "2i", 0.2766, 0.8798, 0.0516], ["O", "2i", 0.3232, 0.1207, 0.1483], ["O", "2i", 0.3748, 0.8804, 0.2516], ["O", "2i", 0.4048, 0.3475, 0.747], ["O", "2i", 0.4231, 0.1204, 0.3485], ["O", "2i", 0.4662, 0.6523, 0.8691], ["O", "2i", 0.4741, 0.8798, 0.4516]], "relaxed_in": "r²SCAN+U (U = 3 eV on Cu)", "before_relaxation": {"source": "a calculated one from the Materials Project", "space_group": "P-1", "cell": {"a": 5.517, "b": 13.253, "c": 14.018, "alpha": 114.08, "beta": 100.46, "gamma": 90.37}, "sites": [["Ba", "2i", 0.0529, 0.3095, 0.1258], ["Ba", "2i", 0.1291, 0.6904, 0.2781], ["Ba", "2i", 0.2557, 0.3086, 0.5265], ["Ba", "2i", 0.3322, 0.6912, 0.6796], ["Ba", "2i", 0.4605, 0.3022, 0.9209], ["Y", "1a", 0, 0, 0], ["Y", "2i", 0.2002, 0.9998, 0.3997], ["Y", "2i", 0.3999, 0.9986, 0.7994], ["Cu", "1c", 0, 0.5, 0], ["Cu", "2i", 0.0724, 0.8625, 0.145], ["Cu", "2i", 0.1293, 0.138, 0.2558], ["Cu", "2i", 0.1897, 0.5, 0.3964], ["Cu", "2i", 0.274, 0.8621, 0.5452], ["Cu", "2i", 0.3294, 0.1373, 0.6551], ["Cu", "2i", 0.3902, 0.5, 0.7969], ["Cu", "2i", 0.4744, 0.8626, 0.9454], ["O", "2i", 0.0245, 0.1225, 0.549], ["O", "2i", 0.0299, 0.6499, 0.0599], ["O", "2i", 0.0765, 0.8808, 0.6523], ["O", "2i", 0.1002, 0.5, 0.7001], ["O", "2i", 0.1245, 0.119, 0.7472], ["O", "2i", 0.1748, 0.8769, 0.8508], ["O", "2i", 0.1964, 0.3493, 0.3481], ["O", "2i", 0.2232, 0.1199, 0.9476], ["O", "2i", 0.2567, 0.6508, 0.4688], ["O", "2i", 0.2766, 0.881, 0.0521], ["O", "2i", 0.3237, 0.1191, 0.1476], ["O", "2i", 0.3756, 0.8793, 0.2514], ["O", "2i", 0.3975, 0.3493, 0.7477], ["O", "2i", 0.424, 0.1197, 0.3481], ["O", "2i", 0.4579, 0.6508, 0.8683], ["O", "2i", 0.4759, 0.8809, 0.4522]]}}, "notes_on_the_results": {"notes": ["Through their 9 O, Ba1 to Ba4 each share faces with 4 Ba, 1 Y and 4 Cu, edges with 2 Cu, and corners with 6 Ba, 4 Y and 2 Cu. Through its 8 O, Ba5 shares faces with 4 Ba, 1 Y and 4 Cu, and corners with 4 Ba, 4 Y and 4 Cu. Through its 8 O, each Y shares faces with 2 Ba, edges with 4 Y and 8 Cu, and corners with 8 Ba. Through its 2 to 5 O, each Cu shares faces with 0 to 4 Ba, edges with 0 to 4 Ba and 0 to 4 Y, and corners with 0 to 8 Ba and 2 to 5 Cu (Cu–O–Cu 166 to 180°).", "Occupations of the d shells' natural orbitals, out of 1 for each spin, with U = 3 eV on Cu: Cu1, majority 1.00 × 4, 0.85 and minority 1.00 × 4, 0.84; Cu2, majority 1.00 × 3, 0.98, 0.97 and minority 1.00 × 3, 0.97, 0.43; Cu3, majority 1.00 × 3, 0.98, 0.97 and minority 1.00 × 3, 0.97, 0.43; Cu4, majority 1.00 × 2, 0.99, 0.98, 0.92 and minority 1.00 × 2, 0.99, 0.97, 0.55. Other sites are left out.", "The electrons with a U may settle in several states, and this is the lowest that a search found in this cell.", "Whether the band gap is direct is left open, since the calculated cell, of 124 atoms, is nearly 10 copies of a smaller one, whose bands it folds together."]}, "run_times": {"relaxation_and_ground_state": ["The learned potential PET-MAD, first guess at the structure, which DFT may not use (62 atoms): 31 s on 4 vCPUs (Intel Xeon).", "r²SCAN+U single point, with its SCF unconverged (62 atoms, 16 k-points, spin-polarised): 5.7 min on 16 vCPUs (AMD EPYC).", "r²SCAN+U single point (62 atoms, 16 k-points, spin-polarised): 14 min on 32 vCPUs (Intel Xeon).", "r²SCAN+U single point (62 atoms, 16 k-points, spin-polarised, light settings): 2.9 min on 16 vCPUs (Intel Xeon).", "r²SCAN+U search for the lowest filling of the orbitals, 2 runs (spin-polarised, light settings): 2.0 min (124 atoms, 3 k-points) and 4.4 min (62 atoms, 4 k-points) on 16 vCPUs.", "r²SCAN+U single point, 64 runs: from 26 s (62 atoms, 16 k-points, light settings) to 6.4 min (124 atoms, 30 k-points, spin-polarised) on 16 vCPUs, summing to 1.9 h.", "r²SCAN+U relaxation, 2 runs (spin-polarised): 3.3 min (62 atoms, 24 k-points, 7 steps) and 7.0 min (124 atoms, 12 k-points, 6 steps) on 16 vCPUs (Intel Xeon).", "r²SCAN+U single point with band energies, 2 runs (124 atoms, 30 k-points, spin-polarised): 9.6 min (bands at 38 k-points) and 17 min (bands at 51 k-points) on 16 vCPUs (Intel Xeon).", "Together these used 51 vCPU-hours."]}}